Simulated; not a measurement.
{"formula": "CuI2Cl", "space_group": "P2_1/m", "property": "electric field gradients and quadrupole couplings", "method": {"name": "r²SCAN+rVV10", "program": "dft", "known_error": "In our tests on 74 crystals, 83 quadrupole couplings of various elements lay typically 10% from the measured ones, and within 25% four times in five, though small ones can be far off."}, "notes": ["The gradients are for atoms at rest. Vzz is the tensor's principal value of largest size. A coupling is the size of eQVzz/h, for the isotope's tabulated quadrupole moment Q (Stone, IAEA, INDC(NDS)-0833, 2021).", "Spin–orbit coupling is left out, which can move the gradients at and beside I. In our tests it moved some heavy elements' by next to nothing, and Bi's in Bi₂Se₃ by over half.", "The remaining notes are on the crystal's structure and ground state.", "r²SCAN binds monovalent Cu in halides too weakly against divalent Cu and the metal, by 0.3 to 0.5 eV for each Cu atom in our tests against measurement. So it makes the real CuCl, CuBr and CuI unstable, and halides with less Cu too stable."], "caution": "The crystal's structure or ground state is in some doubt; see the notes after the results.", "structure": {"cell": {"a": 3.99, "b": 12.019, "c": 5.002, "beta": 101.77}, "sites": [["Cu", "2e", 0.0881, 0.25, 0.3723], ["I", "4f", 0.1696, 0.0798, 0.6817], ["Cl", "2e", 0.5349, 0.25, 0.1238]], "relaxed_in": "r²SCAN+rVV10", "starting_structure": "a calculated one from the Alexandria database"}, "values": {"sites": {"Cu": {"Vzz_1e21_V_per_m2": -4.98, "asymmetry": 0.15, "Vzz_axis": "towards a neighbouring Cl", "isotope": "63Cu", "quadrupole_coupling_size_MHz": 26.5, "highest_NQR_line_MHz": 13.3}, "I": {"Vzz_1e21_V_per_m2": 114, "asymmetry": 0.39, "isotope": "127I", "quadrupole_coupling_size_MHz": 1892, "highest_NQR_line_MHz": 552}, "Cl": {"Vzz_1e21_V_per_m2": 7.12, "asymmetry": 0.64, "isotope": "35Cl", "quadrupole_coupling_size_MHz": 14.1, "highest_NQR_line_MHz": 7.49}}}, "ground_state": {"method": "r²SCAN+rVV10", "program": "dft", "energy_above_hull_meV_per_atom": 68, "magnetic_order": "none"}, "notes_on_the_results": {"notes": ["By Löwdin's projections, Cu's d orbitals hold 9.82 electrons, and dxy + dx²−y² − (dxz + dyz)/2 − dz² is −0.08, with z along the axis of Vzz. These counts move charge from anions to cations, so they compare only between sites with like neighbours, and to about 0.03 electron. A positive imbalance makes Vzz more positive, but uneven p orbitals, which aren't counted, often outweigh it.", "The remaining notes are on the crystal's structure and ground state.", "The crystal's relaxation moved far from the starting structure.", "At its size, the gap in r²SCAN+rVV10 is typically 20 to 40% too narrow, by our tests, and can be under half the real one."]}, "run_times": {"this_property": ["r²SCAN+rVV10 single point with electric field gradients (8 atoms, 160 k-points): 43 s on 4 vCPUs (Intel Xeon).", "r²SCAN+rVV10 single point (8 atoms, 160 k-points): 62 s on 4 vCPUs (Intel Xeon).", "Together these used 7.0 vCPU-minutes."]}}